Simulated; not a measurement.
{"film": "amorphous In–Ga–Zn oxide (In:Ga:Zn = 2:1:2)", "defect": "one added O", "series": "Added O atoms in amorphous In–Ga–Zn oxide (In:Ga:Zn = 2:1:2), from site to site", "method": "Plane-wave PAW DFT in our DFT code, at the one k-point (¼, ¼, ¼) and at the film's own fixed lattice. r²SCAN found the structures, with the middle of a smooth cutoff at 330 eV in the searches and then at 540 eV. HSE06, DD-PBE0 and HISS are single points at those structures, at 510 eV. DD-PBE0 has 1/ε∞ = 0.265 of exact exchange, by the film's calculated ε∞, and HISS is a double range-separated hybrid. An even number of electrons was relaxed without spin, and then tested for a lower magnetic state in r²SCAN, but in the hybrids only at a peroxide's saddles with a narrow gap. \"HSE06, relaxed\" is no single point, but has each structure converged again in HSE06. At each charge DFT relaxed starting structures about the site. Where a first round of those gave a form of the wanted sort, with an even number of electrons, a learned potential proposed more. The lowest form of that sort was taken, which needn't be the lowest in the cell. Where hops were searched, it then settled, step by step, into any lower minimum that it reaches with its charge kept, either over less than 0.2 eV or, if that minimum is no hop away, by a way no higher than its lowest hop. The film wasn't annealed about it. At −2 the added O is an oxide ion like the rest, and is taken to be the one that is left over when all O are matched to the perfect film's sites by the least movement. At 0 two O are bonded, as a peroxide. The first starts lay within about 3.5 Å of the chosen O, and were followed wherever they relaxed to. The charge −1, which has one hole within 4.2 Å of the added O, was searched from their forms. A single hole counts as trapped if two atoms have at least 0.45 of its spin in r²SCAN, by Hirshfeld's moments. r²SCAN tends to spread a hole, and to distort the film too little about it. It may find none where a hybrid would, and the hybrids' single points may bind one too weakly. That, or a missed form, would make the correlation energy U too low. So a hole was also relaxed in HSE06 directly, with the metals pushed back from one O near the defect, and the spin set there. It began from r²SCAN's lowest minimum, or from the form with no hole, and r²SCAN's starts may include its result. In \"HSE06, relaxed\", levels and comparisons between sites take the lower of the two forms, unless that hole went over 4.2 Å away. Where it's over 0.1 eV the lower, those comparisons leave out the other methods' values that involve this charge, as a film's means always do. They leave out those values in every method where HSE06's hole didn't stay at the defect, and r²SCAN's lies over 0.2 eV above one that spread or went elsewhere. A formation energy has the Fermi level at the same method's conduction edge, counts O from ½O₂ at rest, and has Kumagai and Oba's correction for a charge's images. A level (q/q′) is the Fermi level at which those charges' lowest forms tie. Unless they say otherwise, levels are counted from the same method's conduction edge in the perfect cell, with its atoms at rest, so a positive one is in the band. The valence edge is that cell's highest filled level, and a level under it means that the holes would rather be in the band. Two charges' forms may lie at different places, and what is calculated from both then includes the energy of that move. The edges are from a 2×2×2 mesh through Γ. Electrons that spread over more than a quarter of the atoms are the band's, and give no value. Atoms' charges and spins, lengths and harmonic wavenumbers are r²SCAN's, the last with all but the defect's own atoms held. A free energy adds the ideal gases, those atoms' modes and an O₂'s spin states, less the chosen O's three modes for each O of the film that those atoms include or replace, and no other change in the film's vibrations or edges. To see whether the glass itself had relaxed, each of r²SCAN's forms was undone and relaxed, which can miss a gain. A form one hop away wasn't, and may include one. It's the end of a hop that was recorded, and others may end lower. In, Ga and Zn count as bonded to O, F or N within 2.65, 2.35 and 2.5 Å, and to Cl within 0.35 more. Two anions are bonded within 2.1 Å, or 2.3 with Cl. A metal's count of O leaves out an added O₂. Its bond to O is broken or made if it passes that length by 0.15 Å on both sides. Coordinates are in Å from the middle of the defect's anions, or from the O that has most of a lone hole, as are a form's distances to the chosen site and to other forms. The film's change leaves out any atom that is added or taken out, with its bonds.", "film's_making": "The film is modelled by 7 cubic, periodic and stoichiometric cells of 161 atoms, with no surface and no hydrogen of their own. A learned potential cooled each from a melt, at 10 K/ps from 1,900 to 700 K, at no pressure. 1 more of this film's cells was dropped for beginning to crystallise. r²SCAN relaxed the cells to zero pressure, though a cube keeps a shear stress of about 1 GPa, and aged them: it put a vacancy (neutral, and +2) or a proton at each O, or a hydride beside each metal atom, relaxed, undid that and relaxed again, and kept any form that was over 0.04 eV lower with no O–O or metal–metal bond. A wider search can still find lower ones. A sputtered or ALD film isn't made so, and its structure may differ.", "known_errors": "At 30 sites of ten such defects in three compositions, r²SCAN's search was repeated with up to twice the starts and other random shakes. Of their 55 forms, 51 kept their energy within 0.05 eV. The other four differed by 0.3 to 0.5 eV (20 to 35% of r²SCAN's mean gap), two each way, so a search can miss a lower form. In cells four times as large, relaxed again in r²SCAN at the lower cutoff and with no new search, 55 formation energies moved by 0.13 eV, and 39 levels by 0.12 (root mean squares; both about 9% of that gap). Those of charged added O, of two holes and of two trapped electrons moved by up to 0.5. At the same structures, 16 r²SCAN levels differed in VASP by 0.04 eV, and 47 formation energies by 0.08 (root mean squares; 3 and 6% of that gap). From each method's conduction edge, 27 two-electron levels of added O, and of N, F or Cl in an O's place, lay on average 0.60 eV higher in r²SCAN than in the RPA with G₀W₀'s edge, and 0.42 higher in HSE06 (20 and 14% of G₀W₀'s gap). DD-PBE0's and HISS's differed from the RPA's by 2 and 4% of it (root mean squares).", "lab_check": "No energy or level of this defect in an amorphous film was compared with a measurement, so those and their trends with composition are unchecked. We found no sound measured energy of a peroxide of In, Ga or Zn. In crystals, the enthalpies of making Li₂O₂, SrO₂ and BaO₂ from their metals' oxides and O₂ were compared with measured ones, at 298 K and with r²SCAN's harmonic modes. HSE06's were too high by 0.29 eV for each added O (a root mean square; 49% of their size), which misses our bar of 0.2 eV, DD-PBE0's by 49%, HISS's by 41% and r²SCAN's by 27%. HSE06's changes between metals were off by 17% of the measured changes, within our bar of 50%. HSE06's gap of amorphous InGaZnO₄ is 21% under measured ones, and DD-PBE0's and HISS's are 8 to 9% over.", "cell": {"atoms": "In28 Ga14 Zn28 O91", "side_Å": 12.76, "film's_density_g/cm³": 6.03}, "site": "cell 5, site 159, an O that was chosen at random, apart from its cell's others", "cell's_gap_eV": {"r²SCAN": 1.16, "HSE06": 2.26, "DD-PBE0": 3.1, "HISS": 3.17, "HSE06, relaxed": 2.3}, "calculated_static_permittivity_in_the_correction": 13.2, "charges": [{"charge": "0", "starting_structures": "51", "it_is": "a peroxide ion", "bonds": ["O–O at 1.488 Å"], "its_anions": [{"atom": "O", "its_metals_(and_how_many_O_each_has)": "Zn at 1.94 Å (4 O), Zn at 1.95 Å (4 O)", "Bader_charge_e": -0.68}, {"atom": "O", "its_metals_(and_how_many_O_each_has)": "Ga at 1.90 Å (4 O), Zn at 2.10 Å (5 O)", "Bader_charge_e": -0.72}], "from_the_chosen_site_Å": 0.27, "film's_change": {"furthest_move": "O by 0.64 Å", "move_over_0.5_Å": "1 O", "bonds_broken": "1 Zn–O", "bonds_made": "1 In–O and 1 Zn–O"}, "atoms_within_3.5_Å_xyz": "O -0.17 0.70 0.19; O 0.17 -0.70 -0.19; Zn 0.11 0.40 2.09; Zn 2.26 -0.41 -0.18; Ga -1.15 -1.58 -1.25; Zn -1.68 1.40 -0.83; O 2.06 0.13 1.74; O -2.13 -0.13 -2.01; O -2.56 -0.48 1.37; O -0.30 -1.46 2.74; O 0.90 0.58 -2.99; O 2.71 1.62 -0.54; Zn 0.60 -2.81 1.58; O 0.49 -3.25 -0.27; O -0.61 2.88 -1.55; O -0.34 -1.80 -2.91; In 1.44 2.36 -2.09", "its_own_atoms'_wavenumbers_cm⁻¹": [864, 596, 499, 292, 273, 218], "formation_energy_eV": {"r²SCAN": 0.55, "HSE06": 0.75, "DD-PBE0": 0.74, "HISS": 0.64, "HSE06, relaxed": 0.74}, "to_add_for_a_free_energy_eV": {"against": "0.2 bar of O₂"}}, {"charge": "−1", "starting_structures": "16, of which 5 trapped their charge on other atoms and 8 spread the hole over many atoms", "its_anions": [{"atom": "O", "its_metals_(and_how_many_O_each_has)": "Ga at 2.06 Å (5 O), In at 2.24 Å (5 O), In at 2.30 Å (6 O)", "Bader_charge_e": -0.98, "spin": 0.56}], "atoms_with_at_least_0.1_of_the_hole's_spin": [{"atom": "O", "its_metals_(and_how_many_O_each_has)": "Ga at 2.06 Å (5 O), In at 2.24 Å (5 O), In at 2.30 Å (6 O)", "Bader_charge_e": -0.98, "spin": 0.56, "is_the_defect's_own_atom": true}, {"atom": "O", "its_metals_(and_how_many_O_each_has)": "Ga at 1.88 Å (5 O), In at 2.12 Å (5 O), In at 2.20 Å (5 O)", "Bader_charge_e": -1.19, "spin": 0.21, "from_the_first_Å": 2.41, "is_the_defect's_own_atom": false}], "from_the_chosen_site_Å": 6.12, "film's_change": {"furthest_move": "O by 1.89 Å", "move_over_0.5_Å": "5 O", "bonds_broken": "1 In–O and 1 Ga–O", "bonds_made": "1 In–O and 2 Ga–O"}, "atoms_within_3.5_Å_xyz": "O 0.00 0.00 0.00; Ga -0.73 -1.91 -0.20; In 1.40 0.15 -1.74; In -1.46 1.70 -0.54; O 0.15 -1.57 -1.83; Zn 0.77 -1.00 2.17; O -0.52 0.48 2.42; O -2.37 -1.36 0.39; O 0.21 1.88 -2.07; O 0.17 -2.55 1.25; Ga 0.70 1.96 2.11; O -0.32 2.89 0.76; Zn -2.34 -0.21 1.95; O 2.18 0.37 2.23; O 2.72 1.40 -0.73; O -2.78 0.70 -1.75; O -2.95 1.46 1.10", "formation_energy_eV": {"r²SCAN": 0.4, "HSE06": 0.62, "DD-PBE0": 0.24, "HISS": 0.07, "HSE06, relaxed": 0.56}, "of_which_the_images'_correction_in_r²SCAN_eV": 0.12, "the_hole_as_it_relaxed_in_HSE06_directly,_with_that_method's_lengths_and_spins": {"its_anions": [{"atom": "O", "its_metals_(and_how_many_O_each_has)": "Ga at 2.08 Å (5 O), In at 2.27 Å (5 O), In at 2.30 Å (6 O)", "spin": 0.69}], "atoms_with_at_least_0.1_of_the_hole's_spin": [{"atom": "O", "its_metals_(and_how_many_O_each_has)": "Ga at 2.08 Å (5 O), In at 2.27 Å (5 O), In at 2.30 Å (6 O)", "spin": 0.69, "is_the_defect's_own_atom": true}, {"atom": "O", "its_metals_(and_how_many_O_each_has)": "Ga at 1.87 Å (5 O), In at 2.10 Å (5 O), In at 2.19 Å (5 O)", "spin": 0.2, "from_the_first_Å": 2.35, "is_the_defect's_own_atom": false}], "from_the_chosen_site_Å": 6.14, "from_the_other_charges'_forms_Å": {"0": 6.3, "−2": 0.1}, "film's_change": {"furthest_move": "O by 1.90 Å", "move_over_0.5_Å": "5 O", "bonds_broken": "1 In–O and 1 Ga–O", "bonds_made": "1 In–O and 2 Ga–O"}, "formation_energy_eV": {"HSE06, relaxed": 0.56}, "notes": ["This is from a second start. From the first, which isn't counted, the hole went to an O 4.5 Å away, where it lies 0.00 eV lower."]}}, {"charge": "−2", "starting_structures": "39", "it_is": "an oxide ion", "its_anions": [{"atom": "O", "its_metals_(and_how_many_O_each_has)": "Ga at 1.95 Å (5 O), In at 2.13 Å (5 O), In at 2.19 Å (6 O)", "Bader_charge_e": -1.31}], "from_the_chosen_site_Å": 6.07, "film's_change": {"furthest_move": "O by 1.90 Å", "move_over_0.5_Å": "5 O", "bonds_broken": "1 In–O and 1 Ga–O", "bonds_made": "1 In–O, 1 Ga–O and 1 Zn–O"}, "atoms_within_3.5_Å_xyz": "O 0.00 0.00 0.00; Ga -0.65 -1.83 -0.17; In 1.36 0.07 -1.64; In -1.42 1.60 -0.45; Zn 0.74 -0.99 2.23; O 0.44 -1.92 -1.73; O -0.54 0.45 2.59; O -2.34 -1.37 0.43; O 0.23 1.86 -2.03; O 0.13 -2.56 1.34; Ga 0.63 1.92 2.18; O -0.39 2.87 0.85; Zn -2.32 -0.25 2.03; O 2.74 1.38 -0.70; O 2.19 0.34 2.31; O -2.82 0.68 -1.67; O -2.96 1.42 1.19", "its_own_atoms'_wavenumbers_cm⁻¹": [504, 489, 322], "formation_energy_eV": {"r²SCAN": -0.52, "HSE06": -0.67, "DD-PBE0": -1.42, "HISS": -1.63, "HSE06, relaxed": -0.75}, "of_which_the_images'_correction_in_r²SCAN_eV": 0.44, "to_add_for_a_free_energy_eV": {"against": "0.2 bar of O₂", "100 °C": 0.39}}], "between_the_charges'_forms_in_r²SCAN_Å": {"0 and −1": 6.2, "0 and −2": 6.2, "−1 and −2": 0.1}, "levels_from_the_conduction_edge_eV": {"(0/−2)": {"r²SCAN": -0.53, "HSE06": -0.71, "DD-PBE0": -1.08, "HISS": -1.13, "HSE06, relaxed": -0.74}, "(0/−1)": {"r²SCAN": -0.15, "HSE06": -0.13, "DD-PBE0": -0.5, "HISS": -0.56, "HSE06, relaxed": -0.18}, "(−1/−2)": {"r²SCAN": -0.92, "HSE06": -1.29, "DD-PBE0": -1.65, "HISS": -1.7, "HSE06, relaxed": -1.3}}, "those_levels_over_the_valence_edge_eV": {"(0/−2)": {"r²SCAN": 0.62, "HSE06": 1.55, "DD-PBE0": 2.02, "HISS": 2.04, "HSE06, relaxed": 1.56}, "(0/−1)": {"r²SCAN": 1.01, "HSE06": 2.13, "DD-PBE0": 2.6, "HISS": 2.61, "HSE06, relaxed": 2.12}, "(−1/−2)": {"r²SCAN": 0.24, "HSE06": 0.98, "DD-PBE0": 1.45, "HISS": 1.47, "HSE06, relaxed": 0.99}}, "correlation_energy_U,_the_second_electron's_level_less_the_first's_eV": {"r²SCAN": -0.78, "HSE06": -1.15, "DD-PBE0": -1.16, "HISS": -1.14, "HSE06, relaxed": -1.12}, "stablest_of_these_charges_at_the_conduction_edge,_before_any_hop": {"r²SCAN": "−2", "HSE06": "−2", "DD-PBE0": "−2", "HISS": "−2", "HSE06, relaxed": "−2"}, "those_methods_agree_on_it": true, "notes": ["At charge −2, this is the form into which it settled while its hops were searched, 0.18 eV under the first search's lowest in r²SCAN.", "At charge −1, the film doesn't go back once the defect is undone, but in r²SCAN stays 0.44 eV over where it began.", "At charge −2, the film doesn't go back once the defect is undone, but in r²SCAN stays 0.43 eV over where it began.", "At charge −1, r²SCAN's search also reached a form that is 0.34 eV lower, but isn't counted, as it spreads its hole over many atoms."], "note_on_the_runs": "A run of rough relaxations has up to four, with the time of all and the steps of the longest.", "run_times": ["rough r²SCAN relaxations of a search, in our DFT code, 49 runs (161 to 162 atoms): 166 to 1,332 s each on 4 vCPUs (AMD EPYC, AMD EPYC 9755, Intel Xeon).", "relaxations with a learned potential, and not DFT, 2 runs (162 atoms): 6 s each on one shared H100.", "r²SCAN relaxation and single point, in our DFT code, 11 runs (161 to 162 atoms): 159 to 685 s each on 8 vCPUs (AMD EPYC, AMD EPYC 9755, Intel Xeon).", "single points in HSE06, DD-PBE0, HISS, with the search for lower states, in our DFT code, 6 runs (162 atoms): 44 to 125 s each on one H100.", "HSE06 relaxation and single point, in our DFT code, 9 runs (162 atoms): 21 to 67 s each on one H100.", "r²SCAN force constants by finite differences, in our DFT code, 4 runs (161 to 162 atoms): 203 to 403 s each on 8 vCPUs (AMD EPYC, AMD EPYC 9755).", "the molecule O₂ in each method, in our DFT code (2 atoms): 48 s on one H200.", "rough r²SCAN relaxations of a search, in our DFT code (161 atoms): 73 s on 8 vCPUs (AMD EPYC).", "single points in HSE06, DD-PBE0, HISS, with the search for lower states, in our DFT code (161 atoms): 45 s on one H200.", "HSE06 relaxation and single point, in our DFT code (161 atoms): 20 s on one H200.", "single points in r²SCAN, HSE06, DD-PBE0, HISS, with the search for lower states, in our DFT code (161 atoms): 113 s on one H200.", "single points in HSE06, with the search for lower states, in our DFT code (161 atoms): 37 s on one H200."]}